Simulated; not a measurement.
{"formula": "Bi17W3O34", "space_group": "P1", "property": "band gap", "method": {"name": "HSE06, without phonons or spin–orbit coupling, but for the values that name the coupling", "program": "dft", "known_error": "We have no test on such magnets, and in our tests on 44 magnetic insulators of 3d metals HSE06 missed the measured gap by 0.7 eV on average."}, "notes": ["The least direct gap is taken within one spin.", "That is with the moments along c, and is only an estimate, since a magnet's band edges may be other states in the two methods.", "Coordinates of k are in the reciprocal axes of the conventional cell.", "The remaining notes are on the crystal's structure and ground state.", "r²SCAN+U can choose the wrong magnetic order, or give one to a crystal that really has none."], "caution": "The crystal's structure or ground state is in some doubt; see the notes after the results.", "structure": {"cell": {"a": 10.409, "b": 10.31, "c": 10.463, "alpha": 105.02, "beta": 107.7, "gamma": 114.88}, "sites": [["Bi", "1a", 0, 0, 0], ["Bi", "1a", 0.0461, 0.141, 0.714], ["Bi", "1a", 0.1342, 0.336, 0.4837], ["Bi", "1a", 0.1644, 0.4598, 0.1419], ["Bi", "1a", 0.2079, 0.617, 0.827], ["Bi", "1a", 0.2891, 0.9001, 0.1972], ["Bi", "1a", 0.371, 0.0763, 0.956], ["Bi", "1a", 0.4278, 0.2595, 0.6619], ["Bi", "1a", 0.4645, 0.3673, 0.3469], ["Bi", "1a", 0.5492, 0.6835, 0.7397], ["Bi", "1a", 0.6258, 0.8243, 0.465], ["Bi", "1a", 0.6573, 0.9481, 0.1341], ["Bi", "1a", 0.7312, 0.1319, 0.8724], ["Bi", "1a", 0.8122, 0.41, 0.2472], ["Bi", "1a", 0.8657, 0.5635, 0.9375], ["Bi", "1a", 0.904, 0.7059, 0.6154], ["Bi", "1a", 0.9679, 0.8967, 0.3386], ["W", "1a", 0.2954, 0.7987, 0.544], ["W", "1a", 0.5315, 0.522, 1.0191], ["W", "1a", 0.7026, 0.2084, 0.5274], ["O", "1a", 0.0822, 0.7006, 0.4701], ["O", "1a", 0.1003, 0.9672, 0.8402], ["O", "1a", 0.1146, 0.3607, 0.6817], ["O", "1a", 0.1666, 0.1443, 0.528], ["O", "1a", 0.175, 0.6055, 0.0323], ["O", "1a", 0.2936, 0.6277, 0.6265], ["O", "1a", 0.2836, 0.6579, 0.3642], ["O", "1a", 0.3398, 0.1264, 0.1717], ["O", "1a", 0.3573, 0.9253, 0.7423], ["O", "1a", 0.3305, 0.9557, 0.4864], ["O", "1a", 0.3388, 0.8797, 1.0057], ["O", "1a", 0.3678, 0.3195, 0.8491], ["O", "1a", 0.3915, 0.4145, 0.5679], ["O", "1a", 0.4364, 0.4872, 0.1331], ["O", "1a", 0.4367, 0.63, 0.9304], ["O", "1a", 0.5463, 0.2631, 0.4825], ["O", "1a", 0.548, 0.8774, 0.6318], ["O", "1a", 0.5659, 1.0162, 0.3543], ["O", "1a", 0.6301, 0.5373, 0.8571], ["O", "1a", 0.649, 0.1597, 0.1174], ["O", "1a", 0.693, 0.7099, 0.6035], ["O", "1a", 0.6626, 0.4411, 0.0758], ["O", "1a", 0.6952, 0.4846, 0.3734], ["O", "1a", 0.7074, 0.7339, 0.1529], ["O", "1a", 0.7355, 0.2789, 0.7236], ["O", "1a", 0.7292, 0.9534, 0.9632], ["O", "1a", 0.7958, 0.0852, 0.5826], ["O", "1a", 0.8468, 0.3378, 0.4933], ["O", "1a", 0.8847, 0.8859, 0.5043], ["O", "1a", 0.9221, 0.3783, 0.0868], ["O", "1a", 0.907, 0.0607, 0.2951], ["O", "1a", 0.9189, 0.6083, 0.7729], ["O", "1a", 0.9533, 0.164, 0.8886], ["O", "1a", 1.0277, 0.8249, 0.0932]], "relaxed_in": "r²SCAN+U (U = 3 eV on W)", "starting_structure": "a calculated one from the Materials Project"}, "values": {"band_gap_eV": 1.29, "gap_type": "between opposite spins", "valence_top_at": "zone-boundary point k = (0, 0, 0.5)", "conduction_bottom_at": "zone-boundary point k = (0.5, 0, −0.5)", "least_direct_gap_eV": 1.73, "least_direct_gap_at": "zone-boundary point k = (0, 0.5, 0)", "band_gap_with_spin_orbit_eV": 1.16, "sizes_of_the_largest_moments_within_atomic_spheres_μB": {"Bi": 0.1}}, "ground_state": {"method": "r²SCAN+U", "program": "dft", "energy_above_hull_meV_per_atom": 68, "band_gap_eV": 0.86, "band_gap_with_spin_orbit_eV": 0.72, "magnetic_order": "ferromagnetic", "kind_of_order_is_decided_in_this_method": false}, "notes_on_the_results": {"notes": ["The valence top is in the majority spin, and the conduction bottom in the other.", "The gap with spin–orbit coupling is HSE06's, less the 0.13 eV that the coupling takes from the gap in r²SCAN+U on this structure.", "The remaining notes are on the crystal's structure and ground state.", "The crystal's relaxation moved far from the starting structure.", "Started from a learned potential's guess instead, DFT relaxes the crystal into another form, with space group P1 and 16.14 Å³ per atom, which is 9 meV per atom lower.", "Another structure of this formula, one from the Materials Project in space group P1 too but with its atoms arranged differently, lies 19 meV per atom below the crystal.", "The magnetic order is undecided, since no order with opposed spins was tried.", "The ground state's band edges weren't searched for again with spin–orbit coupling, so its gap with that may be too wide."]}, "run_times": {"this_property": ["HSE06 single point with band energies (54 atoms, 8 k-points, bands at 4 k-points, spin-polarised): 3.4 min on 32 vCPUs (Intel Xeon).", "PBEsol+U single point (54 atoms, 8 k-points, spin-polarised): 20 s on 16 vCPUs (AMD EPYC).", "HSE06 single point (54 atoms, 8 k-points, spin-polarised): 69 s on 32 vCPUs (AMD EPYC).", "Together these used 2.5 vCPU-hours."]}}